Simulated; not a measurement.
{"formula": "Ba2Te3O10", "space_group": "C2/m", "property": "Bader charges", "method": {"name": "r²SCAN, with Bader's analysis of the density", "program": "our DFT code", "known_error": "In our tests on over 100 crystals, our DFT code's and VASP's mean charges of an element differed by 0.01 e in the median, and by about 0.3 e at most, in perchlorates, where our DFT code's match a calculation with all the electrons."}, "notes": ["Sites are numbered by element in the order of the structure's list, and are given only where an element's atoms differ by 0.05 e or more.", "A Bader charge is not an oxidation state: in a salt it's usually smaller, and in an alloy it also counts how the atoms share the space.", "Our own script averages the atoms' charges, and gives any maximum of the density on a bond between two like atoms of a non-metal or metalloid to those atoms.", "The values leave out spin–orbit coupling."], "structure": {"cell": {"a": 18.703, "b": 5.958, "c": 8.649, "beta": 111.46}, "sites": [["Ba", "4i", 0.1209, 0, 0.7309], ["Ba", "4i", 0.2095, 0, 0.3071], ["Te", "4g", 0, 0.2541, 0], ["Te", "4i", 0.3205, 0, 0.9939], ["Te", "4i", 0.4211, 0, 0.5321], ["O", "4e", 0.25, 0.25, 0], ["O", "4h", 0, 0.2922, 0.5], ["O", "4i", 0.0246, 0, 0.1595], ["O", "4i", 0.274, 0, 0.7647], ["O", "4i", 0.3572, 0, 0.2289], ["O", "4i", 0.468, 0, 0.7601], ["O", "8j", 0.1133, 0.2474, 0.0104], ["O", "8j", 0.1475, 0.2657, 0.4998]], "relaxed_in": "r²SCAN", "starting_structure": "a calculated one from the Alexandria database"}, "values": {"mean_charges_e": {"Ba": 1.68, "Te": 3.03, "O": -1.25}, "charges_of_unlike_sites_e": {"Te1": 2.44, "Te2": 3.38, "Te3": 3.27, "O1": -1.32, "O2": -1.2, "O3": -1.21, "O4": -1.23, "O5": -1.25, "O6": -1.24, "O7": -1.27, "O8": -1.23}, "mean_basin_volumes_Å3": {"Ba": 24.0, "Te": 10.5, "O": 14.5}}, "ground_state": {"method": "r²SCAN", "program": "our DFT code", "energy_above_hull_meV_per_atom": 102, "magnetic_order": "none"}, "notes_on_the_results": {"notes": ["The remaining notes are on the crystal's structure and ground state.", "At its size, the gap in r²SCAN is typically 20 to 40% too narrow, by our tests, and can be under half the real one."]}, "run_times": {"this_property": ["Our DFT code, r²SCAN single point with Bader charges (30 atoms, 100 k-points): 18 s on 16 vCPUs (AMD EPYC)."]}}